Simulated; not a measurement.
{"formula": "BaGa(BO3)F2", "space_group": "P6_3/m", "property": "point defect", "of": {"defect": "S on F's site"}, "method": {"name": "HSE06 supercell at one k-point, with the atoms held where r²SCAN left them after a search in PBEsol, and corrected for its size", "program": "VASP 6.6.1, with our DFT code for the band gap and the permittivities, and pydefect 0.10.1 for the correction", "known_error": "Only two deep acceptors' levels were checked, which were 0.06 and 0.13 eV deeper than measured."}, "notes": ["Charges from +3 to −1 were calculated, in a supercell of 64 atoms whose images lie 9.6 Å apart. There, at one mean-value k-point, away from Γ, VASP relaxed 14 defect structures with PBEsol, and then, with r²SCAN, the best at each charge that the defect held. A relaxation stops, often at its first step in the second functional, once it is predicted to gain under 4 meV more in the first or 8 meV in the second, and that gain is counted. One that runs out of steps may have up to 50 meV left. The size correction (after Kumagai and Oba) uses a static permittivity of 9.4 to 10.1 by axis.", "The remaining notes are on the crystal's structure and ground state.", "The gap in r²SCAN is typically 20 to 30% too narrow, by our tests."], "caution": "Some of these results are doubtful; see the notes after them.", "structure": {"cell": {"a": 4.894, "c": 9.579}, "sites": [["Ba", "2b", 0, 0, 0], ["Ga", "2c", "1/3", "2/3", 0.25], ["B", "2d", "2/3", "1/3", 0.25], ["O", "6h", 0.3753, 0.0652, 0.25], ["F", "4f", "1/3", "2/3", 0.0457]], "relaxed_in": "r²SCAN", "starting_structure": "a measured one from the Crystallography Open Database"}, "values": {"host_band_gap_eV": 7.21, "stable_charges": [3, 1, 0, -1], "further_charges_may_be_stable": true, "transition_levels": [{"charges": "+3/+1", "above_valence_band_eV": 1.57, "below_conduction_band_eV": 5.64}, {"charges": "+1/0", "above_valence_band_eV": 2.46, "below_conduction_band_eV": 4.76}, {"charges": "0/-1", "above_valence_band_eV": 3.02, "below_conduction_band_eV": 4.19}]}, "ground_state": {"method": "r²SCAN", "program": "our DFT code", "energy_above_hull_meV_per_atom": 0, "magnetic_order": "none"}, "notes_on_the_results": {"notes": ["VASP then ran HSE06 on five of the defect's structures and on the perfect cell, with the atoms held. Those are the states that were stable in r²SCAN or might become so, and the hybrid hasn't tested any other charge. The valence-band top is the perfect cell's highest level, moved by r²SCAN's step from its k-point to the true top, and the gap of 7.2 eV is HSE06's by our DFT code.", "As the Fermi level rises through the gap, the defect's charge goes from +3 to +1, then 0, then −1. (+3/+1) lies 1.57 eV above the valence-band top and 5.64 eV below the conduction-band bottom. It takes more than one electron at once (negative U), and there the charge +2 lies 0.33 eV higher. (+1/0) lies 2.46 eV above the valence-band top and 4.76 eV below the conduction-band bottom. (0/−1) lies 3.02 eV above the valence-band top and 4.19 eV below the conduction-band bottom.", "Counting from the valence-band top, the study from r²SCAN's energies, in the same gap, has (+3/+1) at 1.48 eV; (+1/0) at 2.17 eV; (0/−1) at 3.09 eV.", "At a charge of −1, it has 1 Ga at 2.19 Å, 1 B at 2.66 Å and 3 Ba at 2.95 Å, where F had 1 Ga at 1.96 Å, 1 B at 2.83 Å and 3 Ba at 2.86 Å. At a charge of 0, with one unpaired electron and 75% of the atoms' spin on one S, it has 1 Ga at 2.29 Å, 1 B at 2.69 Å and 3 Ba at 2.94 to 3.05 Å, where F had 1 Ga at 1.96 Å, 1 B at 2.83 Å and 3 Ba at 2.86 Å. At a charge of +1, it has 1 F at 1.72 Å, 1 B at 2.69 Å and 2 Ba at 2.94 to 2.99 Å, where F had 1 Ga at 1.96 Å, 1 B at 2.83 Å and 3 Ba at 2.86 Å (of which 1 Ba is now 3.31 Å away and 1 Ga is now 2.38 Å away), and lies 0.5 Å off the site, and one F atom has moved 0.8 Å towards the defect's site. At a charge of +3, it has 1 F at 1.66 Å, 2 O at 1.88 to 1.94 Å, 1 B at 2.64 Å and 2 Ba at 2.90 to 2.94 Å, where F had 1 Ga at 1.96 Å, 1 B at 2.83 Å and 3 Ba at 2.86 Å (of which 1 Ba is now 4.06 Å away and 1 Ga is now 2.86 Å away), and lies 1.2 Å off the site.", "At a charge of +3, HSE06 leaves a force of 0.7 eV/Å, net of any in the perfect cell, on an atom, so that state might gain up to some tenths of an eV by relaxing.", "No charge more positive than +3 was calculated, though it may reach one, so a level may be missing. Only the nearest neighbours are listed, so longer bonds may be left out.", "HSE06 often makes so wide a gap too narrow, by a few tenths of an eV or, in the widest, by over 2 eV, so levels may lie further from one edge or both than is given, and one just inside the true gap may be missed."]}, "run_times": {"this_property": ["Our DFT code, r²SCAN single point (16 atoms, 75 k-points): 12 s on 4 vCPUs (AMD EPYC).", "Our DFT code, HSE06 single point with band energies (16 atoms, 32 k-points, bands at 1 k-point): 29 s on 16 vCPUs (AMD EPYC).", "Our DFT code, r²SCAN single point with band energies (16 atoms, 108 k-points, bands at 4 k-points): 19 s on 4 vCPUs (Intel Xeon).", "Our DFT code, r²SCAN DFPT Γ-point phonons, permittivity and Born charges with their ground state (16 atoms, 75 k-points, further k-points of its own for the field's response): 20 s on 16 vCPUs (AMD EPYC).", "pydefect, finite-size charge corrections, 19 runs: 2 to 4 s each on 4 vCPUs, summing to 44 s.", "Its runs, timed or not, include those on the perfect crystal, and the semilocal search for the defect's structures."]}}